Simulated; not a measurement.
{"formula": "Cs2Th(SH)2S2", "space_group": "P-1", "property": "refractive index and optical absorption", "method": {"name": "r²SCAN+rVV10 by independent particles, moved to HSE06's gap, without excitons, local fields, phonons or spin–orbit coupling", "program": "dft", "known_error": "In our tests on 54 crystals with direct gaps over 1.2 eV, it missed the refractive index measured below the gap by 3% on average, while Abbe numbers were about a quarter too high, and absorption near the edge was often only half the measured."}, "notes": ["The onsets share the error of HSE06's gap. In our tests on 150 semiconductors to which it gave 1 to 4 eV, HSE06 missed the measured gap by 0.3 eV on average, and was up to about 1 eV too narrow in ionic ones.", "Coordinates of k are in the reciprocal axes of the conventional cell.", "The remaining notes are on the crystal's structure and ground state.", "The gap in r²SCAN+rVV10 is typically 20 to 30% too narrow, by our tests."], "values": {"refractive_index_at_long_wavelengths": 2.0, "electronic_permittivity": 3.98, "refractive_index_at_589_nm": 2.07, "refractive_index_at_589_nm_by_polarisation": {"nearly perpendicular to the ab plane": 2.0, "at 7° from b": 2.04, "at 5° from a": 2.17}, "birefringence_at_long_wavelengths": 0.135, "birefringence_at_589_nm": 0.164, "abbe_number": 18, "onset_of_direct_absorption_at_1_per_μm_eV": 3.75, "onset_above_band_gap_eV": 0.24, "onset_of_direct_absorption_at_10_per_μm_eV": 4.41, "direct_absorption_at_589_nm_per_μm": 0, "efficiency_of_an_ideal_solar_cell_0.5_μm_thick_by_direct_absorption_percent": 0.4}, "structure": {"cell": {"a": 4.118, "b": 7.56, "c": 9.081, "alpha": 112.73, "beta": 102.71, "gamma": 91.06}, "sites": [["Cs", "2i", 0.1449, 0.6307, 0.2798], ["Th", "1a", 0, 0, 0], ["H", "2i", 0.1453, 0.8905, 0.6543], ["S", "2i", 0.174, 0.167, 0.3554], ["S", "2i", 0.4963, 0.757, -0.0006]], "relaxed_in": "r²SCAN+rVV10", "starting_structure": "a calculated one from the Alexandria database"}, "ground_state": {"method": "r²SCAN+rVV10", "program": "dft", "energy_above_hull_meV_per_atom": 32, "magnetic_order": "none"}, "notes_on_the_results": {"notes": ["Every transition is moved up by 0.52 eV, which makes the least direct gap 3.65 eV, as in HSE06. The band gap in HSE06 is 3.51 eV, and without phonons nothing is absorbed between the two.", "The transition across r²SCAN+rVV10's least direct gap, at the zone-boundary point k = (0, 0, 0.5), is forbidden or nearly so: its Kane energy 2|p|²/m is under 0.01 eV. The first transition at that point whose mean Kane energy is 1 eV or more lies 0.32 eV higher.", "Some polarisation reaches 1 per μm at 3.73 eV, and at 4.29 eV all of them do, a spread of 0.56 eV. The first polarisation lies along b and the last perpendicular to the ab plane, 90° apart.", "Up to 11 eV, the mean ε₂, smoothed by 0.1 eV, has 5 peaks, of which the lowest in energy and the most prominent are 4.7 at 4.9 eV, 4.4 at 5.5 eV, 4.8 at 7.0 eV and 4.7 at 8.3 eV."]}, "run_times": {"this_property": ["HSE06 single point with band energies (9 atoms, 30 k-points, bands at 7 k-points): 12 s on 16 vCPUs (Intel Xeon).", "r²SCAN+rVV10 single point with independent-particle optics (9 atoms, 72 k-points, 36-point k-mesh for the optics, 86 bands, k·p interpolation between the k-points): 96 s on 4 vCPUs (Intel Xeon).", "r²SCAN+rVV10 single point with independent-particle optics (9 atoms, 72 k-points, 1 k-point for the optics, 32 empty bands): 49 s on 4 vCPUs (Intel Xeon).", "Together these used 13 vCPU-minutes."]}}